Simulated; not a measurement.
{"formula": "TlCaSbI6", "space_group": "P312", "property": "band gap", "method": {"name": "HSE06, without phonons or spin–orbit coupling, but for the values that name the coupling", "program": "our DFT code", "known_error": "In our tests on ten halides of Tl or Pb, HSE06 without spin–orbit coupling missed the measured gap by 0.3 eV on average, either way."}, "notes": ["HSE06's band edges were sought on its k-mesh, at points where the ground state's bands lie at or near their edges, and where its own levels pointed to a narrower gap. So a place that symmetry doesn't fix is usually taken from those bands, and is only rough.", "The change that spin–orbit coupling makes to the gap is from HSE06 made self-consistent with it.", "In our tests on five halides of Tl or Pb, HSE06's gap with the coupling was 0.4 to 1.0 eV narrower than the measured one.", "Coordinates of k are in the reciprocal axes of the conventional cell."], "values": {"band_gap_eV": 2.51, "gap_type": "indirect", "valence_top_at": "Γ", "conduction_bottom_at": "near k = (0.1, 0.1, 0.38)", "least_direct_gap_eV": 2.83, "least_direct_gap_at": "near k = (0.08, 0.08, 0.33)", "band_gap_with_spin_orbit_eV": 2.06, "least_direct_gap_with_spin_orbit_eV": 2.36}, "structure": {"cell": {"a": 7.833, "c": 7.374}, "sites": [["Tl", "1a", 0, 0, 0], ["Ca", "1d", "1/3", "2/3", 0.5], ["Sb", "1f", "2/3", "1/3", 0.5], ["I", "6l", 0.3669, 0.0083, 0.7414]], "relaxed_in": "r²SCAN+rVV10", "starting_structure": "a calculated one from the Alexandria database"}, "ground_state": {"method": "r²SCAN+rVV10", "program": "our DFT code", "energy_above_hull_meV_per_atom": 38, "band_gap_eV": 2.17, "band_gap_with_spin_orbit_eV": 1.75, "magnetic_order": "none"}, "repeats": [{"of": "relaxation and ground state", "report": ["VASP relaxed TlCaSbI₆ again in r²SCAN+rVV10, from our DFT code's structure but with its own starting spins, with VASP's own PAW files and energies of the elements. Our DFT code's values are in brackets.", "It has space group P312, with a = 7.843 Å (7.833 Å), c = 7.391 Å (7.374 Å), and no atom shifted by more than 0.004 Å within the cell.", "Formation energy: −0.910 eV per atom (−0.909).", "Volume: 43.74 Å³ per atom (43.54).", "Gap in HSE06: 2.52 eV (2.51).", "Gap in r²SCAN+rVV10: 2.19 eV (2.17).", "For the gap, VASP ran HSE06 on a coarse k-mesh. Its gap is corrected by the change in our DFT code's from that mesh to the ground state's, which is under 0.01 eV."], "run_times": {"this_calculation": ["The learned potential PET-OMat, finite-difference Hessian to precondition DFT's relaxation, 2 runs (9 atoms): 13 to 15 s each on 4 vCPUs (Intel Xeon).", "Our DFT code, HSE06 single point with band energies (9 atoms, 2×2×2 k-mesh, bands at 3 k-points): 29 s on 16 vCPUs (Intel Xeon)."]}}], "run_times": {"this_property": ["Our DFT code, HSE06 single point with band energies, 2 runs (9 atoms): 15 s (12 k-points, bands at 4 k-points) and 21 s (3×3×3 k-mesh, bands at 5 k-points) on 16 vCPUs (AMD EPYC).", "Our DFT code, HSE06+SOC single point with band energies (9 atoms, 12 k-points, bands at 4 k-points): 4.8 min on 32 vCPUs (Intel Xeon).", "Together these used 2.7 vCPU-hours."]}}